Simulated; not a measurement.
{"formula": "PtCu", "space_group": "R-3m", "property": "surface energy and work function", "of": {"face": "(1 0 -1 1)", "termination": "half a plane of Pt, with Cu at 1.16 Å beneath it as cut"}, "method": {"name": "r²SCAN on a slab", "program": "dft", "known_error": "In our r²SCAN tests, work functions were 0.2 eV too low on average and up to 0.7 (37 faces of 16 crystals), and five elements' mean surface energies within 21% of measurement; compounds' are untested."}, "notes": ["The surface stress is rough: in our test on one face of a metal, it went from 0.8 to 1.9 N/m with the mesh and the thickness.", "The cut leaves half of one plane on each side, and a face that ends in a whole plane can have very different values.", "The cut breaks 25.5 Pt–Cu (2.64 Å), 17.0 Cu–Cu (2.72 Å) and 17.0 Pt–Pt (2.72 Å) bonds per nm², for the two new faces together.", "The slab is bare and stoichiometric. A learned potential (PET-OMat) chose its cut and starting positions, from which r²SCAN relaxed it. A reconstruction may have been missed, and no other thickness was tried.", "The values leave out spin–orbit coupling."], "caution": "The crystal's structure or ground state is in some doubt; see the notes after the results.", "structure": {"cell": {"a": 2.72, "c": 12.748}, "sites": [["Pt", "3a", 0, 0, 0], ["Cu", "3b", 0, 0, 0.5]], "relaxed_in": "r²SCAN", "starting_structure": "a calculated one from the Materials Project", "slab": {"atoms": 28, "thickness_A": 16.2, "surface_cell": {"a": 2.72, "b": 8.64, "gamma": 90.0}}}, "values": {"surface_energy_J_per_m2": 2.09, "work_function_eV": 5.16, "tensile_surface_stress_averaged_over_directions_N_per_m": 2.0, "outer_atoms_move_out_from_slab_middle_A": {"Pt": -0.16}}, "ground_state": {"method": "r²SCAN", "program": "dft", "energy_above_hull_meV_per_atom": 0, "magnetic_order": "none"}, "notes_on_the_results": {"notes": ["Another cut of this face gives 2.08 J/m², as the mean of its two sides.", "The remaining notes are on the crystal's structure and ground state.", "Learned potentials relaxed some other structures of this formula and put them higher, and DFT didn't calculate them, so one may still be lower."]}, "run_times": {"this_property": ["The learned potential PET-OMat, first guess at the structure, which DFT may not use (2 atoms): 13 s on 4 vCPUs (Intel Xeon).", "The learned potential PET-OMat, screening and relaxations of candidate slabs, 3 runs (at most 112 atoms): from 23 s (1 face) to 63 s (12 faces) on 16 vCPUs (AMD EPYC), summing to 1.9 min.", "r²SCAN relaxation in a fixed cell, 3 runs (cell with vacuum): from 65 s (14 atoms, 112 k-points, 3 steps) to 4.8 min (28 atoms, 70 k-points, 5 steps) on 16 vCPUs, summing to 8.4 min.", "r²SCAN relaxation in a fixed cell (8 atoms, 196 k-points, cell with vacuum, 3 steps): 57 s on 4 vCPUs (Intel Xeon).", "r²SCAN single point, 3 runs (cell with vacuum): from 39 s to 1.7 min (both of those: 14 atoms, 240 k-points) on 16 vCPUs, summing to 3.7 min.", "r²SCAN single point, 5 runs: from 15 s (2 atoms, 6,400 k-points) to 1.9 min (4 atoms, 3,920 k-points) on 4 vCPUs, summing to 4.2 min.", "Together these used 4.1 vCPU-hours.", "These runs were for 4 cuts of its faces together."]}}